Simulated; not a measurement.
{"formula": "Mn2Co4Zn2C", "space_group": "I4/mmm", "property": "magnetocrystalline anisotropy and orbital moments", "method": {"name": "r²SCAN with spin–orbit coupling, in the projected form, by second variation, summed by tetrahedra, without the spins' canting", "program": "dft", "known_error": "On 20 ferromagnetic metals in our tests, given their measured structures and orders, it had the measured easy direction for 16 and the anisotropy constant within a factor of two for 10, but another order can reverse its sign. r²SCAN has no unique form for spins that can tilt. On 60 random magnets with small cells, in the DFT code but with smearing, older PAW data and coarser k-meshes, the spin–orbit part in its multicollinear form, which we trust less, differed from the projected form's by a median of 21%, and had the other sign for 6."}, "notes": ["The anisotropy is for 0 K, and includes the dipolar energy. We haven't tested the orbital moments against measurements.", "The remaining notes are on the crystal's structure and ground state.", "r²SCAN puts the magnetic metals Cr, Fe and Co too low in energy beside many of their compounds, so one that has been made can seem unstable, most of all where that element is among its competing phases.", "r²SCAN can give a metal moments that are too large, or that the real one lacks, and can choose the wrong order."], "values": {"anisotropy_constant_MJ_per_m3": -0.47, "anisotropy_energy_meV_per_magnetic_atom": -0.049, "easy_plane_at_right_angles_to": "c", "direction_is_clear_of_the_k_point_error": true, "field_that_turns_it_out_of_the_plane_T": 0.92, "spin_magnetisation_T": 1.27, "orbital_moments_μB": {"spins along c": {"Mn": 0.016, "Co": 0.051, "Zn": -0.003, "C": -0.003}, "spins along a": {"Mn": 0.016, "Co": 0.075, "Zn": -0.002, "C": -0.001}}}, "structure": {"cell": {"a": 5.382, "c": 6.953}, "sites": [["Mn", "4e", 0, 0, 0.2772], ["Co", "8h", 0.2511, 0.2511, 0], ["Zn", "4d", 0, 0.5, 0.25], ["C", "2a", 0, 0, 0]], "relaxed_in": "r²SCAN", "starting_structure": "a calculated one from the Alexandria database"}, "ground_state": {"method": "r²SCAN", "program": "dft", "energy_above_hull_meV_per_atom": 100, "magnetic_order": "ferromagnetic"}, "notes_on_the_results": {"notes": ["Spin–orbit coupling is added to the collinear state by second variation. In r²SCAN the spin moments within atomic spheres are Mn 2.73, Co 1.37, Zn −0.08, C −0.26 μB. The magnetic atoms are taken to be those of Mn and Co.", "The spins lie in the plane at right angles to c. Along c they cost 0.049 meV per magnetic atom more, so K = −0.47 MJ/m³, to within about 0.04 from the k-points and how they are summed.", "In meV per magnetic atom, the energy along a less that along c is made of −0.068 from spin–orbit coupling in second variation with smearing, +0.009 from removing the smearing and +0.010 from the dipolar fields between the atoms (without a sample's shape). Half the change in each element's spin–orbit energy is Mn −0.076, Co +0.005, Zn +0.006, C +0.000. That splits what two elements cause together equally between them, and would add up to the first part if second order were exact.", "Orbital moments are means over a site's atoms, projected on orthogonalised (Löwdin) atomic orbitals, in second variation, and positive where parallel to the atom's spin.", "As a magnet it has no easy axis, and so no magnetic hardness.", "The dipolar part is summed over the spin density of the run without spin–orbit coupling. It leaves out each atom's field on itself, taking an atom to be all the points that lie nearest to it. With touching spheres as the atoms, it would be +0.007 meV per magnetic atom, in place of +0.010.", "In its projected form, r²SCAN sees the spin density only along the direction that is being tested, so a tilt of the spins away from that direction has no exchange field. Symmetry lets the spins cant when they lie along some of these directions. The projected form leaves out the energy of that canting, which can exceed the whole anisotropy, and reverse its sign.", "The finest k-mesh has 2,744 points. The directions' energies are summed on it by tetrahedra, which have no smearing but converge more slowly with the k-mesh. The density, the spin and orbital moments and the elements' shares have a Gaussian smearing of 0.1 eV. The PAW data and the cutoff, of 561 eV, are the defaults of the DFT code."]}, "run_times": {"this_property": ["r²SCAN single point (9 atoms, 7×7×7 k-mesh, spin-polarised): 21 s on 4 vCPUs (Intel Xeon).", "NumPy and SciPy, dipolar sum over the spin density: 6 s on 4 vCPUs (Intel Xeon).", "r²SCAN single point with force-theorem magnetic anisotropy, continued from the converged state (9 atoms, 7×7×7 k-mesh, 14×14×14 k-mesh for the non-self-consistent bands, spin-polarised): 3.0 min on 4 vCPUs (Intel Xeon).", "Together these used 14 vCPU-minutes."]}}